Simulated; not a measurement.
{"formula": "RhTeS", "space_group": "P2_13", "property": "band gap", "method": {"name": "HSE06, without phonons or spin–orbit coupling", "program": "dft", "known_error": "In our tests HSE06 closed several narrow gaps, of up to 0.3 eV, and an optical one of 0.75 eV. A zero can also be false where the real crystal has a lower symmetry."}, "notes": ["The calculation keeps the crystal's symmetry, so it could miss a gap that needs orbitals or charges to order, or atoms to pair."], "values": {"band_gap_eV": 0.0, "band_gap_with_spin_orbit_eV": null}, "structure": {"cell": {"a": 6.136}, "sites": [["Rh", "4a", 0.0129, 0.0129, 0.0129], ["Te", "4a", 0.3729, 0.3729, 0.3729], ["S", "4a", 0.6151, 0.6151, 0.6151]], "relaxed_in": "r²SCAN", "starting_structure": "a calculated one from the Alexandria database"}, "ground_state": {"method": "r²SCAN", "program": "dft", "energy_above_hull_meV_per_atom": 96, "band_gap_eV": 0.0, "band_gap_with_spin_orbit_eV": 0.0, "magnetic_order": "none"}, "notes_on_the_results": {"notes": ["HSE06 with spin–orbit coupling wasn't run, since so plain a metal would have no gap with it either."]}, "run_times": {"this_property": ["HSE06 single point with band energies (12 atoms, 54 k-points, bands at 4 k-points): 36 s on 16 vCPUs (Intel Xeon).", "HSE06 single point (12 atoms, 54 k-points): 24 s on 16 vCPUs (Intel Xeon).", "Together these used 16 vCPU-minutes."]}}